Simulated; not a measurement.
{"series": "A molecule parts over two of the surface's atoms (the proton's relay: H₂O; the surface: amorphous InGaZnO₄ with 6.9 OH per nm²; the atoms to which its halves are drawn: Ga and OH)", "what_changes": "the etchant", "about": "These values are gathered from the members' own records, and the series may have further members that aren't given here. A pair of members is compared in the methods that have both. The methods disagree on it if two put it in opposite orders, each by more than any stated margin, and it's otherwise too close to tell if one is within that margin. Signs are counted likewise. A percentage is null where the mean size is within the margin. Agreement between methods doesn't show that they're right.", "quantities": [{"quantity": "the adsorption energy, in eV"}, {"quantity": "the reaction energy, in eV", "methods_and_checks": ["Plane-wave PAW DFT on slabs in the DFT code, with no zero-point terms. A learned potential proposed the structures, r²SCAN+rVV10 converged them, and any other method is a single point on those. This sort of step hasn't been checked against measurements. Where 17 saddles from the same search were set against experiments, mostly for small molecules on silicon and metals, r²SCAN+rVV10's energy from the gas was off by 0.38 eV on average (70% of their mean size), and too low in 16. RPBE has no dispersion term, so can put a state that dispersion binds, as it does a large adsorbed molecule, far too high. The methods' agreement is therefore also counted without it."], "members": [{"member": "HCl", "note": "Its own record lists a doubt. It's to the lowest product found, which is at another bond or site than the path. The path's own is -0.75 eV in r²SCAN+rVV10. r²SCAN+rVV10 chose that product, and in RPBE the record's other one is lower.", "r²SCAN+rVV10": -0.8, "HSE06-D3(BJ)": -0.9, "rev-vdW-DF2": -0.75, "RPBE": -0.73, "ωB97M-V": -0.82}, {"member": "HF", "note": "Its own record lists a doubt. It's to the lowest product found, which is at another bond or site than the path. The path's own is -0.34 eV in r²SCAN+rVV10. r²SCAN+rVV10 chose that product, and in RPBE the record's other one is lower.", "r²SCAN+rVV10": -0.39, "HSE06-D3(BJ)": -0.36, "rev-vdW-DF2": -0.35, "RPBE": -0.43, "ωB97M-V": -0.38}], "agreement": {"margin": 0.03, "all methods but RPBE": {"on_each_member's_sign": {"agree": 2, "disagree": 0}, "on_each_pair's_order": {"agree": 1, "disagree": 0}}, "all methods": {"on_each_member's_sign": {"agree": 2, "disagree": 0}, "on_each_pair's_order": {"agree": 1, "disagree": 0}}, "HSE06-D3(BJ) against r²SCAN+rVV10": {"on_each_member's_sign": {"agree": 2, "disagree": 0}, "on_each_pair's_order": {"agree": 1, "disagree": 0}, "mean_difference": -0.035, "mean_absolute_difference_as_percent_of_the_mean_size": 10.9, "mean_absolute_difference_in_changes_between_members_as_percent_of_their_mean_size": 31.7}, "rev-vdW-DF2 against r²SCAN+rVV10": {"on_each_member's_sign": {"agree": 2, "disagree": 0}, "on_each_pair's_order": {"agree": 1, "disagree": 0}, "mean_difference": 0.045, "mean_absolute_difference_as_percent_of_the_mean_size": 7.6, "mean_absolute_difference_in_changes_between_members_as_percent_of_their_mean_size": 2.4}, "ωB97M-V against r²SCAN+rVV10": {"on_each_member's_sign": {"agree": 2, "disagree": 0}, "on_each_pair's_order": {"agree": 1, "disagree": 0}, "mean_difference": -0.005, "mean_absolute_difference_as_percent_of_the_mean_size": 2.5, "mean_absolute_difference_in_changes_between_members_as_percent_of_their_mean_size": 7.3}, "RPBE against r²SCAN+rVV10": {"on_each_member's_sign": {"agree": 2, "disagree": 0}, "on_each_pair's_order": {"agree": 1, "disagree": 0}, "mean_difference": 0.015, "mean_absolute_difference_as_percent_of_the_mean_size": 9.2, "mean_absolute_difference_in_changes_between_members_as_percent_of_their_mean_size": 26.8}}}]}